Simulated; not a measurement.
{"formula": "HfFeIr", "space_group": "Imma", "property": "magnetic ground state among collinear orders", "method": {"name": "r²SCAN", "program": "dft", "known_error": "On metals of V to Ni other than oxides and halides in our tests, it told rightly whether a magnet has a net moment or is an antiferromagnet in 82 of 96, made strong magnets' net moments 14% too large on average, and gave moments to 13 of 22 that have no magnetic order. Its competing phases and elements may have used any of our builds. Put on one zero, their energies agreed within 0.13 meV per atom in nine of ten, but about one magnetic run in fifty ended in another state."}, "notes": ["The moments are spins alone, and a site's is that within a sphere whose radius is about 0.4 of its atom's shortest bond.", "The values with spin–orbit coupling rest on a further run, with no atom moved and the spins started along c. All the others leave it out.", "Moments that are too large can reverse the polarisation's sign, as they do in iron.", "r²SCAN puts the magnetic metals Cr, Fe and Co too low in energy beside many of their compounds, so one that has been made can seem unstable, most of all where that element is among its competing phases.", "In our tests r²SCAN made most magnetic metals' net moments too large, a few by over half. A weak moment can be several times too large, and even a large one may not be real."], "caution": "Some of these results are doubtful; see the notes after them.", "structure": {"cell": {"a": 4.881, "b": 5.397, "c": 7.119}, "sites": [["Hf", "4e", 0, 0.25, 0.6199], ["Fe", "4c", 0.25, 0.25, 0.25], ["Ir", "4a", 0, 0, 0]], "relaxed_in": "r²SCAN", "starting_structure": "a calculated one from the Alexandria database"}, "values": {"magnetic_order": "ferromagnetic", "kind_of_order_is_decided_in_this_method": true, "net_moment_μB_per_formula_unit": 2.62, "magnetisation_T": 0.65, "site_moments_μB": {"Hf": -0.2, "Fe": 2.76, "Ir": 0.27}, "spin_polarisation_at_fermi_level_percent": -26, "with_spin_orbit": {"sizes_of_spin_moments_μB": {"Hf": 0.19, "Fe": 2.75, "Ir": 0.26}, "net_spin_moment_μB_per_formula_unit": 2.63}, "without_it_on_the_same_k_points": {"sizes_of_spin_moments_μB": {"Hf": 0.19, "Fe": 2.76, "Ir": 0.27}, "net_spin_moment_μB_per_formula_unit": 2.65}, "list_of_orders": [{"order": "parallel spins", "energy_meV_per_magnetic_atom": 0}, {"order": "spins opposed in none of the Fe–Fe pairs at 2.44 Å, half at 4.47 Å and all at 7.12 Å", "energy_meV_per_magnetic_atom": 5.4}, {"order": "spins opposed in none of the Fe–Fe pairs at 2.44 Å, half at 4.47 Å and none at 7.12 Å", "energy_meV_per_magnetic_atom": 14.2}, {"order": "spins opposed in half of the Fe–Fe pairs at 2.44 Å, half at 4.47 Å and all at 7.12 Å", "energy_meV_per_magnetic_atom": 63}, {"order": "spins opposed in all of the Fe–Fe pairs at 2.44 Å, half at 4.47 Å and all at 7.12 Å", "energy_meV_per_magnetic_atom": 143}]}, "ground_state": {"method": "r²SCAN", "program": "dft", "energy_above_hull_meV_per_atom": 51}, "notes_on_the_results": {"notes": ["By their coarse meshes of k-points, the list's energies can be several meV off.", "The polarisation is averaged over about 0.1 eV, and is negative since it favours the minority spin.", "This is the lowest state found from 11 collinear starts. The list's distances and energies, per Fe, are from rougher runs with fewer k-points, on the structure relaxed from parallel spins. With the two compared states relaxed and with the full k-points, the best other state lies 4.5 meV per Fe higher. The list leaves out further states, from +89 up."]}}